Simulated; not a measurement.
{"formula": "In2SnBi2", "space_group": "C2/m", "property": "plasma frequency and Fermi velocity", "method": {"name": "r²SCAN+rVV10", "program": "The DFT code and BoltzTraP2 26.3.1", "known_error": "In our tests on 28 metals, its plasma frequencies missed the measured ones by 13% in the median and were mostly too high, most of all in the magnets Fe and FeSn, at 1.7 and 2.6 times the measured."}, "notes": ["The sums over the Fermi surface are at 300 K, without spin–orbit coupling. The plasma frequency is Drude's, unscreened. All electrons are taken to have one mean free path λ, which isn't calculated. Correlations that make electrons heavier are left out."], "caution": "Some of these results are doubtful; see the notes after them.", "values": {"plasma_frequency_eV": 7.96, "rms_fermi_velocity_1e5_m_per_s": 12.2, "resistivity_times_mean_free_path_1e-16_ohm_m2": 9.89, "lowest_plasma_frequency_eV": 7.72, "highest_plasma_frequency_eV": 8.08, "resistivity_times_mean_free_path_along_best_axis_1e-16_ohm_m2": 9.64, "resistivity_times_mean_free_path_along_worst_axis_1e-16_ohm_m2": 10.4}, "structure": {"cell": {"a": 9.781, "b": 5.609, "c": 11.042, "beta": 105.94}, "sites": [["In", "4i", 0.0465, 0, 0.1424], ["In", "4i", 0.1423, 0, 0.4241], ["Sn", "4i", 0.2359, 0, 0.7077], ["Bi", "4i", 0.3385, 0, 0.0148], ["Bi", "4i", 0.4455, 0, 0.3348]], "relaxed_in": "r²SCAN+rVV10", "starting_structure": "a calculated one from the Alexandria database"}, "ground_state": {"method": "r²SCAN+rVV10", "program": "dft", "energy_above_hull_meV_per_atom": 124, "magnetic_order": "none"}, "notes_on_the_results": {"notes": ["The plasma frequency is 8.08 eV along a, 8.08 along b and 7.72 normal to the ab plane, with a root mean square of 7.96.", "The resistivity times λ is 9.64 × 10⁻¹⁶ Ω m² along b, 9.66 along a and 10.4 normal to the ab plane, with a harmonic mean of 9.89.", "These figures aren't quite converged: between the two densest k-meshes that were used, the lowest, the middle and the highest plasma frequency differ by 0.47, 0.19 and 0.16 eV, and their root mean square by 3%.", "A check of the slopes at some points suggests that the interpolation makes the plasma frequency about 4% too low."]}, "run_times": {"this_property": ["r²SCAN+rVV10 single point with band energies, 19 runs (10 atoms, 192 k-points): from 9 s (bands at 82 k-points) to 66 s (bands at 1,788 k-points) on 16 vCPUs (AMD EPYC), summing to 13 min.", "BoltzTraP2, band interpolation and Boltzmann transport, 4 runs (10 atoms): from 10 s (10 bands, 82 irreducible k-points) to 22 s (11 bands, 1,524 irreducible k-points) on 4 vCPUs (AMD EPYC), summing to 64 s.", "BoltzTraP2, band interpolation and Boltzmann transport, 2 runs (10 atoms, 11 bands): 99 s (4,450 irreducible k-points) and 7.2 min (12,514 irreducible k-points) on 32 vCPUs (AMD EPYC).", "Together these used 8.2 vCPU-hours."]}}